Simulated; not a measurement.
{"formula": "HfRhGe", "space_group": "P-62m", "property": "orbital make-up of the electronic states", "method": {"name": "r²SCAN, with Löwdin's projections of the states", "program": "our DFT code", "known_error": "In our tests on 61 crystals, our DFT code and VASP agreed within 0.05 eV on a centre and 1 point on a share nine times in ten, but another choice of orbitals often changes a share by 10 to 60% of itself, and typically moves a centre by 0.1 eV, or by 0.3 for an early metal's d and 0.7 for a metal's p."}, "notes": ["Our DFT code projects the states on free atoms' orbitals, made orthogonal by Löwdin's method, and our own script averages over energy, so counts and shares are approximate.", "A shell's centre is the mean energy of the middle 80% of its filled states, over all its element's atoms, and its marks are the means around their 10% and 90% points. Its count includes its share of the bonds, so a formally empty shell has one too.", "Energies are from the Fermi level, and states are counted down to −12 eV, or −17 for Hf 5d, Ge 4s and Ge 4p. A shell may have gaps between its marks, so its centre is a mean and needn't be a level. Weight in a distant band can pull a mark far out, and the centre too.", "Densities of states are of both spins, and are converged to about 5%, except beside narrow peaks and in dips. Those at the Fermi level are averaged over about 0.1 eV, so beside a steep edge they take in its tail.", "The rest of the states lies in shells that aren't named, such as most elements' outer s, or in no orbital, as between the atoms. Most metals' empty p shells aren't projected on, so their neighbours' counts and shares take in part of that weight.", "These states are calculated without spin–orbit coupling, which would split Hf 5d.", "The remaining notes are on the crystal's structure and ground state.", "A real form can lie above another if it is made at high pressure or temperature. DFT can also misrank two forms, as r²SCAN puts rutile above anatase, and hcp Co above bcc."], "caution": "The crystal's structure or ground state is in some doubt; see the notes after the results.", "values": {"filled_shells": {"Hf 5d": {"electrons_per_atom": 3.0, "centre_eV": -2.94, "lower_mark_eV": -7.4, "upper_mark_eV": -0.6}, "Rh 4d": {"electrons_per_atom": 8.3, "centre_eV": -3.14, "lower_mark_eV": -5.2, "upper_mark_eV": -1.3}, "Ge 4s": {"electrons_per_atom": 1.3, "centre_eV": -9.89, "lower_mark_eV": -10.9, "upper_mark_eV": -5.7}, "Ge 4p": {"electrons_per_atom": 3.0, "centre_eV": -3.93, "lower_mark_eV": -6.1, "upper_mark_eV": -1.2}}, "states_at_the_fermi_level_per_eV_per_atom": 0.56, "mean_states_per_eV_per_atom_in_ranges_from_the_fermi_level": {"−1.5 to 0 eV": 0.47, "−0.3 to 0 eV": 0.52, "0 to 0.3 eV": 0.57, "0 to 1.5 eV": 0.55}, "shares_at_the_fermi_level_percent": {"Hf 5d": 42, "Rh 4d": 40, "Ge 4p": 12, "Ge 4s": 2, "the rest": 5}, "states_at_the_fermi_level_per_eV_per_atom_of_its_element": {"Hf 5d": 0.71, "Rh 4d": 0.68, "Ge 4s": 0.026, "Ge 4p": 0.2}}, "structure": {"cell": {"a": 6.569, "c": 3.925}, "sites": [["Hf", "3f", 0.4261, 0, 0], ["Rh", "3g", 0.7522, 0, 0.5], ["Ge", "1a", 0, 0, 0], ["Ge", "2d", "1/3", "2/3", 0.5]], "relaxed_in": "r²SCAN", "starting_structure": "a calculated one from the Materials Project"}, "ground_state": {"method": "r²SCAN", "program": "our DFT code", "energy_above_hull_meV_per_atom": 9, "magnetic_order": "none"}, "notes_on_the_results": {"notes": ["Within 1.5 eV of the Fermi level the density of states, per eV and atom and averaged over about 0.1 eV, is highest (0.94) at +1.40 eV. Within 1.5 eV of the Fermi level it is lowest (0.32) at −0.35 eV.", "The remaining notes are on the crystal's structure and ground state.", "The crystal lies 9 meV per atom above another structure of this formula, one from the Materials Project in space group Pnma."]}, "run_times": {"this_property": ["Our DFT code, r²SCAN single point with density of states (9 atoms, 324 k-points, 2,448-point k-mesh for the density of states): 27 s on 16 vCPUs (AMD EPYC)."]}}